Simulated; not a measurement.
{"formula": "YPt5Al2", "space_group": "I4/mmm", "property": "electron–phonon coupling and superconductivity", "method": {"name": "Harmonic phonons and their coupling to the electrons by linear response in r²SCAN, without spin–orbit coupling, and then the isotropic Eliashberg equations, with an assumed μ* of 0.13, the conventional value (arXiv:cond-mat/9604124), which we take at the phonons' root mean square energy", "program": "dft", "known_error": "In our tests on 39 superconductors it gave 0.3 to 5.5 times the measured transition temperature, and typically 1.3 times, on 20 its λ was typically 1.5 times the value inferred from experiment, and a few metals that hardly superconduct, or don't, got transitions of up to 12 K."}, "notes": ["The mesh of phonons stands for a supercell 11 Å wide. The electrons' smearing of 0.4 eV, with which the phonons were calculated, can hide a weak charge-density wave. For the sums over the Fermi surface, the phonons and their coupling were interpolated onto a much denser mesh.", "Spin–orbit coupling is left out, which may matter with Pt.", "A transition temperature of zero means that none was found down to 0.1 K."], "caution": "Some of these results are doubtful; see the notes after them.", "structure": {"cell": {"a": 4.092, "c": 15.086}, "sites": [["Y", "2a", 0, 0, 0], ["Pt", "2b", 0, 0, 0.5], ["Pt", "8g", 0, 0.5, 0.1443], ["Al", "4e", 0, 0, 0.2522]], "relaxed_in": "r²SCAN", "starting_structure": "a calculated one from the Materials Cloud three-dimensional crystals database, as copied in the data set Massive Atomic Diversity"}, "values": {"electron_phonon_coupling_lambda": 0.16, "lambda_by_the_element_that_moves": {"Y": 0.01, "Pt": 0.13, "Al": 0.02}, "three_lowest_branches_share_of_lambda_percent": 28, "most_strongly_coupled_share_of_the_zone_that_gives_half_of_lambda_percent": 39, "superconducting_temperature_K": 0.0, "superconducting_temperature_at_other_mu_star_K": {"0.10": 0, "0.16": 0}, "superconducting_temperature_anisotropic_K": 0.0, "sommerfeld_coefficient_with_phonon_enhancement_mJ_per_K2_per_mol_of_formula_units": 4.3, "states_of_both_spins_at_fermi_level_per_eV_per_atom": 0.2, "plasma_energy_eV": 4.1, "root_mean_square_fermi_speed_1e6_m_per_s": 0.72, "coupling_weighted_logarithmic_mean_phonon_energy_meV": 12, "coupling_weighted_root_mean_square_phonon_energy_meV": 18, "lambda_times_mean_square_phonon_energy_meV2": 48, "phonon_energy_below_which_half_of_lambda_lies_meV": 12, "highest_phonon_energy_meV": 48}, "ground_state": {"method": "r²SCAN", "program": "dft", "energy_above_hull_meV_per_atom": 0, "magnetic_order": "none"}, "notes_on_the_results": {"notes": ["With an eighth of the points on the mesh for the Fermi surface, λ comes out within 1%. The full mesh's density of states is within 3% of the converged one. The phonons' own mesh wasn't refined. The phonons were calculated directly at none of the wavevectors that would double the primitive cell, so an instability there could be missed."]}, "run_times": {"this_property": ["r²SCAN single point, 2 runs (8 atoms): 5 s (64 k-points) and 9 s (800 k-points) on 4 vCPUs (AMD EPYC).", "r²SCAN relaxation (8 atoms, 400 k-points, 4 steps): 12 s on 4 vCPUs (AMD EPYC).", "r²SCAN DFPT electron–phonon coupling with its ground state, Boltzmann resistivity and Eliashberg equations (8 atoms, 243 k-points, 9-point q-mesh, 4,608-point fine k- and q-mesh): 21 min on 60 vCPUs (Intel Xeon).", "Together these used 21 vCPU-hours."]}}